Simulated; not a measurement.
{"formula": "ZrTiCSe", "space_group": "P-6m2", "property": "Bader charges", "method": {"name": "r²SCAN, with Bader's analysis of the density", "program": "our DFT code", "known_error": "In our tests on over 100 crystals, our DFT code's and VASP's mean charges of an element differed by 0.01 e in the median, and by about 0.3 e at most, in perchlorates, where our DFT code's match a calculation with all the electrons."}, "notes": ["Sites are numbered by element in the order of the structure's list, and are given only where an element's atoms differ by 0.05 e or more.", "A Bader charge is not an oxidation state: in a salt it's usually smaller, and in an alloy it also counts how the atoms share the space.", "Our own script averages the atoms' charges, and gives any maximum of the density on a bond between two like atoms of a non-metal or metalloid to those atoms.", "Electrons between the atoms, as in an electride, count as an atom's unless the density has a maximum there."], "structure": {"cell": {"a": 3.38, "c": 12.103}, "sites": [["Zr", "2g", 0, 0, 0.337], ["Ti", "2h", "1/3", "2/3", 0.148], ["C", "2i", "2/3", "1/3", 0.2343], ["Se", "1a", 0, 0, 0], ["Se", "1d", "1/3", "2/3", 0.5]], "relaxed_in": "r²SCAN", "starting_structure": "a calculated one from the Open Quantum Materials Database"}, "values": {"mean_charges_e": {"Zr": 1.75, "Ti": 1.62, "C": -2.13, "Se": -1.24}, "charges_of_unlike_sites_e": {"Se1": -1.19, "Se2": -1.28}, "mean_basin_volumes_Å3": {"Zr": 12.8, "Ti": 9.3, "C": 14.8, "Se": 22.9}}, "ground_state": {"method": "r²SCAN", "program": "our DFT code", "energy_above_hull_meV_per_atom": 29, "magnetic_order": "none"}, "run_times": {"this_property": ["Our DFT code, r²SCAN single point with Bader charges (8 atoms, 900 k-points): 33 s on 4 vCPUs (Intel Xeon)."]}}